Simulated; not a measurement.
{"formula": "Sn3Te2S", "space_group": "Immm", "property": "Bader charges", "method": {"name": "r²SCAN+rVV10, with Bader's analysis of the density", "program": "our DFT code", "known_error": "In our tests on over 100 crystals, our DFT code's and VASP's mean charges of an element differed by 0.01 e in the median, and by about 0.3 e at most, in perchlorates, where our DFT code's match a calculation with all the electrons."}, "notes": ["A Bader charge is not an oxidation state: in a salt it's usually smaller, and in an alloy it also counts how the atoms share the space.", "Our own script averages the atoms' charges, and gives any maximum of the density on a bond between two like atoms of a non-metal or metalloid to those atoms.", "Electrons between the atoms, as in an electride, count as an atom's unless the density has a maximum there.", "The values leave out spin–orbit coupling.", "The remaining notes are on the crystal's structure and ground state.", "The ground state's two gaps alone don't show whether spin–orbit coupling has inverted the bands."], "caution": "The crystal's structure or ground state is in some doubt; see the notes after the results.", "values": {"mean_charges_e": {"Sn": 0.8, "Te": -0.69, "S": -1.02}, "mean_basin_volumes_Å3": {"Sn": 24.6, "Te": 36.5, "S": 28.0}}, "structure": {"cell": {"a": 4.342, "b": 6.194, "c": 13.003}, "sites": [["Sn", "2a", 0, 0, 0], ["Sn", "4i", 0, 0, 0.3506], ["Te", "4j", 0.5, 0, 0.1737], ["S", "2d", 0.5, 0, 0.5]], "relaxed_in": "r²SCAN+rVV10", "starting_structure": "a calculated one from the Alexandria database"}, "ground_state": {"method": "r²SCAN+rVV10", "program": "our DFT code", "energy_above_hull_meV_per_atom": 71, "magnetic_order": "none"}, "notes_on_the_results": {"notes": ["The remaining notes are on the crystal's structure and ground state.", "The ground state's bands, in r²SCAN+rVV10, touch or overlap only slightly, and that functional can close a real gap."]}, "run_times": {"this_property": ["Our DFT code, r²SCAN+rVV10 single point with Bader charges (6 atoms, 240 k-points): 16 s on 4 vCPUs (AMD EPYC)."]}}